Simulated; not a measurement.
{"formula": "SnTaNbO6", "space_group": "Cm", "property": "Pockels effect", "method": {"name": "r²SCAN perturbation theory for χ⁽²⁾, the Raman tensors, the Born charges and the vibrations at Γ, in a clamped cell at 0 K and at low optical frequency", "program": "The DFT code, with our own scripts for combining those by Veithen, Gonze and Ghosez's formula", "known_error": "In our tests of χ⁽²⁾, from which the electrons' part follows, on 17 crystals with gaps over 1.5 eV in r²SCAN, a main entry was typically 15% from the one measured with infrared light and at worst 3 times it, in NaNO₂, and small entries were far rougher."}, "notes": ["The electrons' response keeps r²SCAN's own gap, which is about 2.5 eV on its k-mesh, though a mesh can miss the band edges. The electrons' part of r doesn't rest on the vibrations, and is given for its own best directions.", "Here x lies along a, and z is normal to a and b.", "Where a cation has a lone pair, as Pb, Bi and Sn can, r²SCAN can greatly overstate the polar distortion, as it did in PbTiO₃ and Sn₂P₂S₆.", "The values leave out spin–orbit coupling.", "The remaining notes are on the crystal's structure and ground state.", "The gap in r²SCAN is typically 20 to 30% too narrow, by our tests."], "structure": {"cell": {"a": 9.937, "b": 3.839, "c": 7.643, "beta": 113.42}, "sites": [["Sn", "2a", 0, 0, 0], ["Ta", "2a", 0.1856, 0, 0.6486], ["Nb", "2a", 0.8271, 0, 0.4028], ["O", "2a", 0.0358, 0, 0.7371], ["O", "2a", 0.3076, 0, 0.4664], ["O", "2a", 0.3534, 0, 0.8748], ["O", "2a", 0.7009, 0, 0.1607], ["O", "2a", 0.7088, 0, 0.5972], ["O", "2a", 1.0049, 0, 0.3827]], "relaxed_in": "r²SCAN", "starting_structure": "a calculated one, made by putting other elements into a structure from the Materials Project or the Crystallography Open Database and relaxing it with the learned potential PET-OMat"}, "values": {"largest_r_pm_per_V": null, "largest_n3r_pm_per_V": null, "largest_n3r_over_the_permittivity_along_the_field_pm_per_V": null, "largest_electrons_part_pm_per_V": 0.87, "refractive_indices_for_light_polarised": {"at θ = 41° from z and φ = 180° from x": 2.084, "along b": 2.163, "at θ = 49° from z and φ = 0° from x": 2.312}}, "ground_state": {"method": "r²SCAN", "program": "dft", "energy_above_hull_meV_per_atom": 86, "magnetic_order": "none"}, "notes_on_the_results": {"notes": ["No r is given. A vibration at Γ is imaginary, at 68i cm⁻¹, so in r²SCAN the crystal would distort, unless zero-point motion or heat holds it. The ions' response is given only at a minimum. That vibration's kinetic energy is 68% Sn and 20% O. Moving the atoms along the vibration at 68i cm⁻¹ would lower the space group to P1."]}, "run_times": {"this_property": ["r²SCAN DFPT Raman tensors and χ⁽²⁾ with their ground state (9 atoms, 108 k-points, further k-points of its own for the field's response): 65 s on 16 vCPUs (Intel Xeon).", "r²SCAN DFPT Γ-point phonons, permittivity and Born charges with their ground state (9 atoms, 120 k-points, further k-points of its own for the field's response): 31 s on 16 vCPUs (Intel Xeon).", "Together these used 26 vCPU-minutes."]}}